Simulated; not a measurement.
{"formula": "RbK2NpBr6", "space_group": "P2_1/c", "property": "Bader charges", "method": {"name": "r²SCAN+U (U = 1 eV on Np), with Bader's analysis of the density", "program": "our DFT code", "known_error": "In our tests on over 100 crystals, our DFT code's and VASP's mean charges of an element differed by 0.01 e in the median, and by about 0.3 e at most, in perchlorates, where our DFT code's match a calculation with all the electrons."}, "notes": ["A Bader charge is not an oxidation state: in a salt it's usually smaller, and in an alloy it also counts how the atoms share the space.", "Our own script averages the atoms' charges, and gives any maximum of the density on a bond between two like atoms of a non-metal or metalloid to those atoms.", "The values leave out spin–orbit coupling.", "The remaining notes are on the crystal's structure and ground state.", "The ground state's moments on neptunium are the spins alone, without the orbital moments that spin–orbit coupling brings. The real moments on neptunium, and their order, may be quite different, or they may vanish.", "r²SCAN+U can choose the wrong magnetic order, or give one to a crystal that really has none."], "caution": "The crystal's structure or ground state is in some doubt; see the notes after the results.", "structure": {"cell": {"a": 7.849, "b": 8.646, "c": 14.12, "beta": 125.98}, "sites": [["Rb", "2a", 0, 0, 0], ["K", "4e", 0.2761, 0.0855, 0.7411], ["Np", "2d", 0.5, 0, 0.5], ["Br", "4e", 0.119, 0.0752, 0.2701], ["Br", "4e", 0.2644, 0.6718, 0.0635], ["Br", "4e", 0.4317, 0.217, 0.0867]], "relaxed_in": "r²SCAN+U (U = 1 eV on Np)", "starting_structure": "a calculated one from the Alexandria database"}, "values": {"mean_charges_e": {"Rb": 0.85, "K": 0.87, "Np": 2.0, "Br": -0.77}, "mean_basin_volumes_Å3": {"Rb": 29.1, "K": 23.7, "Np": 22.1, "Br": 46.3}}, "ground_state": {"method": "r²SCAN+U", "program": "our DFT code", "energy_above_hull_meV_per_atom": 31, "magnetic_order": "ferromagnetic", "kind_of_order_is_decided_in_this_method": false}, "notes_on_the_results": {"notes": ["The basins leave out 3% of the cell, where the density is under 0.001 electrons per bohr³.", "The remaining notes are on the crystal's structure and ground state.", "The magnetic order is undecided, since the lowest states are too close to rank with confidence. The spins lie 7.8 Å or more apart and hardly couple, so they would be paramagnetic at all but the lowest temperatures."]}, "run_times": {"this_property": ["Our DFT code, r²SCAN+U single point with Bader charges (20 atoms, 60 k-points, spin-polarised): 1.7 min on 16 vCPUs (Intel Xeon)."]}}